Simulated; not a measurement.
{"formula": "Bi6MgO4(AsO4)4", "space_group": "P-1", "property": "refractive index and optical absorption", "method": {"name": "r²SCAN by independent particles, moved to HSE06's gap, without excitons, local fields, phonons or spin–orbit coupling", "program": "dft", "known_error": "In our tests on 54 crystals with direct gaps over 1.2 eV, it missed the refractive index measured below the gap by 3% on average, while Abbe numbers were about a quarter too high, and absorption near the edge was often only half the measured."}, "notes": ["If p, d or f levels of Bi form a band edge, spin–orbit coupling mixes them, which can brighten a weak or forbidden transition, though not one that parity forbids, and can shrink the spread between polarisations.", "The onsets share the error of HSE06's gap. In our tests on 56 compounds of Tl, Pb or Bi, HSE06 without spin–orbit coupling missed the measured gap by 0.5 eV on average, and was usually too wide.", "Coordinates of k are in the reciprocal axes of the conventional cell.", "The remaining notes are on the crystal's structure and ground state.", "With spin–orbit coupling a gap in r²SCAN is usually too narrow, so it needn't be nearer the real one than the gap without."], "caution": "Some of these results are doubtful; see the notes after them.", "values": {"refractive_index_at_long_wavelengths": 2.06, "electronic_permittivity": 4.23, "refractive_index_at_589_nm": 2.11, "refractive_index_at_589_nm_by_polarisation": {"at 24° from b": 2.08, "at 43° from a": 2.12, "at 30° from c": 2.13}, "birefringence_at_long_wavelengths": 0.041, "birefringence_at_589_nm": 0.046, "abbe_number": 28, "onset_of_direct_absorption_at_1_per_μm_eV": 4.84, "onset_above_band_gap_eV": 0.13, "onset_of_direct_absorption_at_10_per_μm_eV": 5.22, "direct_absorption_at_589_nm_per_μm": 0, "efficiency_of_an_ideal_solar_cell_0.5_μm_thick_by_direct_absorption_percent": 0.0}, "structure": {"cell": {"a": 7.011, "b": 7.746, "c": 9.523, "alpha": 105.96, "beta": 94.47, "gamma": 113.87}, "sites": [["Bi", "2i", 0.1948, 0.7, 0.675], ["Bi", "2i", 0.3505, 0.1369, 0.5223], ["Bi", "2i", 0.4244, 0.7895, 0.0723], ["Mg", "1a", 0, 0, 0], ["As", "2i", 0.0578, 0.2562, 0.7743], ["As", "2i", 0.3214, 0.3708, 0.241], ["O", "2i", 0.0707, 0.8175, 0.4057], ["O", "2i", 0.0744, 0.2039, 0.2445], ["O", "2i", 0.1003, 0.8432, 0.1145], ["O", "2i", 0.1638, 0.51, 0.8407], ["O", "2i", 0.2522, 0.1797, 0.7605], ["O", "2i", 0.3213, 0.2662, 0.0586], ["O", "2i", 0.335, 0.6022, 0.2929], ["O", "2i", 0.3494, 0.8984, 0.8891], ["O", "2i", 0.445, 0.9613, 0.6257], ["O", "2i", 0.4774, 0.6218, 0.6435]], "relaxed_in": "r²SCAN", "starting_structure": "a guess, made by putting other elements into another crystal's structure, and relaxing or resizing it with learned potentials"}, "ground_state": {"method": "r²SCAN", "program": "dft", "energy_above_hull_meV_per_atom": 0, "magnetic_order": "none"}, "notes_on_the_results": {"notes": ["Every transition is moved up by 0.80 eV, which makes the least direct gap 4.82 eV, as in HSE06. The band gap in HSE06 is 4.71 eV, and without phonons nothing is absorbed between the two.", "The transition across r²SCAN's least direct gap, at a point near k = (−0.49, 0.22, 0.12), is weak: its Kane energy 2|p|²/m is 0.26 eV, as a mean over polarisations. The first transition at that point whose mean Kane energy is 1 eV or more lies 0.68 eV higher.", "Some polarisation reaches 1 per μm at 4.82 eV, and at 4.96 eV all of them do, a spread of 0.14 eV. The first polarisation lies at 24° from b and the last at 38° from a, 79° apart.", "Up to 12 eV, the mean ε₂, smoothed by 0.1 eV, has a peak of 6.3 at 7.0 eV.", "Spin–orbit coupling, which is left out, narrows the least direct gap by 0.44 eV, and may move the onsets by as much.", "The remaining notes are on the crystal's structure and ground state.", "The ground state's band edges weren't searched for again with spin–orbit coupling, so its gap with that may be too wide.", "Without spin–orbit coupling, a wide gap in r²SCAN of an oxide of Bi is typically within about 10% of the measured edge of absorption."]}, "run_times": {"this_property": ["HSE06 single point with band energies (31 atoms, 18 k-points, bands at 9 k-points): 38 s on 16 vCPUs (AMD EPYC).", "r²SCAN single point with independent-particle optics (31 atoms, 48 k-points, 235 bands, k·p interpolation between the k-points): 59 s on 16 vCPUs (AMD EPYC).", "r²SCAN single point with independent-particle optics (31 atoms, 48 k-points, 1 k-point for the optics, 54 empty bands): 19 s on 16 vCPUs (AMD EPYC).", "Together these used 31 vCPU-minutes."]}}